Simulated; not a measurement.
{"formula": "YNiGe", "space_group": "Pnma", "property": "Bader charges", "method": {"name": "r²SCAN, with Bader's analysis of the density", "program": "our DFT code", "known_error": "In our tests on over 100 crystals, our DFT code's and VASP's mean charges of an element differed by 0.01 e in the median, and by about 0.3 e at most, in perchlorates, where our DFT code's match a calculation with all the electrons."}, "notes": ["A Bader charge is not an oxidation state: in a salt it's usually smaller, and in an alloy it also counts how the atoms share the space.", "Our own script averages the atoms' charges, and gives any maximum of the density on a bond between two like atoms of a non-metal or metalloid to those atoms.", "Electrons between the atoms, as in an electride, count as an atom's unless the density has a maximum there."], "caution": "The crystal's structure or ground state is in some doubt; see the notes after the results.", "values": {"mean_charges_e": {"Y": 1.67, "Ni": -0.69, "Ge": -0.97}, "mean_basin_volumes_Å3": {"Y": 14.9, "Ni": 16.7, "Ge": 21.3}}, "structure": {"cell": {"a": 6.933, "b": 4.208, "c": 7.252}, "sites": [["Y", "4c", 0.0076, 0.25, 0.2074], ["Ni", "4c", 0.3089, 0.25, 0.9191], ["Ge", "4c", 0.1978, 0.25, 0.5888]], "relaxed_in": "r²SCAN", "starting_structure": "a calculated one from the Materials Project"}, "ground_state": {"method": "r²SCAN", "program": "our DFT code", "energy_above_hull_meV_per_atom": 0, "magnetic_order": "none"}, "notes_on_the_results": {"notes": ["The remaining notes are on the crystal's structure and ground state.", "Learned potentials relaxed some other structures of this formula and put them higher, and DFT didn't calculate them, so one may still be lower."]}, "run_times": {"this_property": ["Our DFT code, r²SCAN single point with Bader charges (12 atoms, 400 k-points): 45 s on 4 vCPUs (AMD EPYC)."]}}